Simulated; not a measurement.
{"formula": "Y2RhB10", "space_group": "Pbam", "property": "plasma frequency and Fermi velocity", "method": {"name": "r²SCAN", "program": "The DFT code and BoltzTraP2 26.3.1", "known_error": "In our tests on 28 metals, its plasma frequencies missed the measured ones by 13% in the median and were mostly too high, most of all in the magnets Fe and FeSn, at 1.7 and 2.6 times the measured."}, "notes": ["BoltzTraP2 interpolated the bands from 150 irreducible k-points. The sums over the Fermi surface are at 300 K, without spin–orbit coupling. The plasma frequency is Drude's, unscreened. All electrons are taken to have one mean free path λ, which isn't calculated. Correlations that make electrons heavier are left out."], "values": {"plasma_frequency_eV": 3.31, "rms_fermi_velocity_1e5_m_per_s": 5.26, "resistivity_times_mean_free_path_1e-16_ohm_m2": 25.0, "lowest_plasma_frequency_eV": 2.71, "highest_plasma_frequency_eV": 4.08, "resistivity_times_mean_free_path_along_best_axis_1e-16_ohm_m2": 17.6, "resistivity_times_mean_free_path_along_worst_axis_1e-16_ohm_m2": 34.6}, "structure": {"cell": {"a": 5.66, "b": 11.291, "c": 4.155}, "sites": [["Y", "4g", 0.2017, 0.3643, 0], ["Rh", "2b", 0, 0, 0.5], ["B", "4h", 0.0537, 0.1924, 0.5], ["B", "4h", 0.1194, 0.5424, 0.5], ["B", "4h", 0.1385, 0.6975, 0.5], ["B", "8i", 0.2183, 0.1186, 0.1988]], "relaxed_in": "r²SCAN", "starting_structure": "a calculated one from the Alexandria database"}, "ground_state": {"method": "r²SCAN", "program": "dft", "energy_above_hull_meV_per_atom": 0, "magnetic_order": "none"}, "notes_on_the_results": {"notes": ["The plasma frequency is 4.08 eV along c, 2.98 along b and 2.71 along a, with a root mean square of 3.31. On their own k-mesh, these sums have 0.15 states per eV and atom at the Fermi level.", "The resistivity times λ is 17.6 × 10⁻¹⁶ Ω m² along c, 29.0 along b and 34.6 along a, with a harmonic mean of 25.0."]}, "run_times": {"this_property": ["r²SCAN single point with band energies, 3 runs (26 atoms, 180 k-points): from 11 s (bands at 64 k-points) to 24 s (bands at 320 k-points) on 16 vCPUs (AMD EPYC), summing to 52 s.", "BoltzTraP2, band interpolation and Boltzmann transport, 2 runs (26 atoms, 6 bands): 4 s (64 irreducible k-points) and 4 s (150 irreducible k-points) on 4 vCPUs (AMD EPYC).", "Together these used 14 vCPU-minutes."]}}